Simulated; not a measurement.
{"formula": "K5AgO2S", "space_group": "P4/mmm", "property": "point defect", "of": {"defect": "N on O's site"}, "method": {"name": "DD-RSH-CAM supercell at one k-point, with the atoms held where r²SCAN+rVV10 left them after a search in PBEsol, and corrected for its size", "program": "VASP 6.6.1, with our DFT code for the band gap and the permittivities, and pydefect 0.10.1 for the correction", "known_error": "Four deep acceptors' levels were 0.4 to 1.2 eV deeper than measured."}, "notes": ["Charges from +1 to −1 were calculated, in a supercell of 54 atoms whose images lie 11.6 Å apart. There, at one mean-value k-point, away from Γ, VASP relaxed nine defect structures with PBEsol, and then, with r²SCAN+rVV10, the best at each charge that the defect held. A relaxation stops, often at its first step in the second functional, once it is predicted to gain under 4 meV more in the first or 8 meV in the second, and that gain is counted. One that runs out of steps may have up to 50 meV left. The size correction (after Kumagai and Oba) uses a static permittivity of 7.2 to 8.4 by axis.", "VASP then ran DD-RSH-CAM on four of the defect's structures and on the perfect cell, with the atoms held. Those are the states that were stable in r²SCAN or might become so, and the hybrid hasn't tested any other charge. The valence-band top is the perfect cell's highest level, moved by r²SCAN's step from its k-point to the true top, and the gap of 4.7 eV is DD-RSH-CAM's by our DFT code. DD-RSH-CAM's share of exact exchange falls from 100% at short range to 34% at long range, which is the inverse of the crystal's electronic permittivity, and is half way between at 0.4 Å.", "Each charge's spin was chosen at a k-point that splits degenerate levels, and in PBEsol unless another came close there, so a higher one may be the true one. Only the nearest neighbours are listed, so longer bonds may be left out.", "In our tests on nine oxides of Zn, Cd or main-group metals, DD-RSH-CAM's gap was always wider than the measured one, by 0.7 eV on average. So this gap may be too wide, and levels may lie nearer one edge or both than is given.", "The remaining notes are on the crystal's structure and ground state.", "r²SCAN+rVV10 puts Cu's and Ag's filled d levels too high, so such a compound's gap is typically 0.6 to 1.1 eV too narrow, and can close."], "caution": "Some of these results are doubtful; see the notes after them.", "structure": {"cell": {"a": 5.166, "c": 9.114}, "sites": [["K", "1a", 0, 0, 0], ["K", "4i", 0, 0.5, 0.2394], ["Ag", "1b", 0, 0, 0.5], ["O", "2g", 0, 0, 0.2803], ["S", "1c", 0.5, 0.5, 0]], "relaxed_in": "r²SCAN+rVV10", "starting_structure": "a calculated one from the Open Quantum Materials Database"}, "values": {"host_band_gap_eV": 4.7, "stable_charges": [1, 0, -1], "transition_levels": [{"charges": "+1/0", "above_valence_band_eV": 2.26, "below_conduction_band_eV": 2.43}, {"charges": "0/-1", "above_valence_band_eV": 4.29, "below_conduction_band_eV": 0.41}]}, "ground_state": {"method": "r²SCAN+rVV10", "program": "our DFT code", "energy_above_hull_meV_per_atom": 33, "magnetic_order": "none"}, "notes_on_the_results": {"notes": ["As the Fermi level rises through the gap, the defect's charge goes from +1 to 0, then −1. (+1/0) lies 2.26 eV above the valence-band top and 2.43 eV below the conduction-band bottom. (0/−1) lies 4.29 eV above the valence-band top and 0.41 eV below the conduction-band bottom.", "Counting from the valence-band top, the study from r²SCAN+rVV10's energies, in HSE06's gap of 2.9 eV, has (+1/0) at 0.86 eV; (0/−1) at 2.32 eV. That puts (+1/0) 2.07 eV and (0/−1) 0.62 eV below HSE06's conduction-band bottom.", "At a charge of −1, it has 1 Ag at 1.94 Å and 5 K at 2.62 to 2.66 Å, where O had 1 Ag at 2.00 Å and 5 K at 2.55 to 2.61 Å. At a charge of 0, with one unpaired electron and 76% of the atoms' spin on one N, it has 1 Ag at 1.93 Å and 5 K at 2.64 to 2.72 Å, where O had 1 Ag at 2.00 Å and 5 K at 2.55 to 2.61 Å. At a charge of +1, with two unpaired electrons and 78% of the atoms' spin on one N, it has 1 Ag at 1.92 Å and 5 K at 2.72 to 2.77 Å, where O had 1 Ag at 2.00 Å and 5 K at 2.55 to 2.61 Å.", "At a charge of 0, DD-RSH-CAM leaves a force of 1.0 eV/Å, net of any in the perfect cell, on an atom, so that state might gain up to some tenths of an eV by relaxing.", "At a charge of +1 at least one starting structure didn't settle, or rearranged the whole cell, and is left out."]}, "run_times": {"this_property": ["Our DFT code, r²SCAN DFPT permittivity and Born charges with their ground state (9 atoms, 64 k-points, further k-points of its own for the field's response): 16 s on 4 vCPUs (Intel Xeon 6975P-C).", "Our DFT code, RPA@r²SCAN dielectric matrix at one q-point with its ground state (9 atoms, 4 k-points, 1,015 empty bands, 150 eV screening cutoff): 44 s on 16 vCPUs (Intel Xeon).", "Our DFT code, DD-RSH-CAM single point (9 atoms, 75 k-points): 37 s on 16 vCPUs (Intel Xeon).", "Our DFT code, DD-RSH-CAM's screened stand-in single point with band energies (9 atoms, 75 k-points, bands at 3 k-points): 75 s on 16 vCPUs (Intel Xeon).", "Our DFT code, r²SCAN single point, 2 runs (9 atoms): 5 s (75 k-points) and 7 s (150 k-points) on 4 vCPUs.", "Our DFT code, r²SCAN single point with band energies, 3 runs (9 atoms): from 5 s (75 k-points, bands at 22 k-points) to 15 s (75 k-points, bands at 45 k-points) on 4 vCPUs (Intel Xeon), summing to 34 s.", "Our DFT code, HSE06 single point with band energies (9 atoms, 75 k-points, bands at 3 k-points): 51 s on 16 vCPUs (Intel Xeon).", "Our DFT code, r²SCAN DFPT Γ-point phonons, permittivity and Born charges with their ground state (9 atoms, 64 k-points, further k-points of its own for the field's response): 59 s on 4 vCPUs (Intel Xeon Platinum 8488C).", "pydefect, finite-size charge corrections, 16 runs: 2 s each on 4 vCPUs (AMD EPYC), summing to 32 s.", "Its runs, timed or not, include those on the perfect crystal, and the semilocal search for the defect's structures."]}}